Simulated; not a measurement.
{"formula": "SrCaAuSb", "space_group": "F-43m", "property": "second-order optical susceptibility", "method": {"name": "r²SCAN perturbation theory to third order, for the electrons at low frequency with the ions held, on the structure from r²SCAN+rVV10", "program": "The DFT code, with our own scripts for the figures over directions", "known_error": "In our tests on CdTe, ZnGeP₂, GaAs and ZnO, whose gaps in r²SCAN are under 1.5 eV, the largest entries were 1.2, 1.2, 1.35 and 3.2 times those measured with infrared light (ZnO's by Zu et al., arXiv:2304.14532), and a smaller entry was far rougher."}, "notes": ["The response has local fields but no excitons, and keeps r²SCAN's own gap, which is about 0.7 eV on its k-mesh, though a mesh can miss the band edges.", "d is half of χ⁽²⁾, in Voigt's notation with x, y and z along a, b and c. Symmetry, and Kleinman's at low frequency, gives the entries that aren't listed, and all change sign in the inverted crystal.", "A powder's d is Kurtz and Perry's root mean square over orientations, which ignores phase matching. The largest d is a size, without its sign.", "A direction in square brackets is a lattice vector's.", "If spin–orbit coupling, which this response leaves out, makes the real gap narrower than r²SCAN's is without it, the electrons' response is probably larger, and if it closes or inverts the gap these values don't hold.", "The remaining notes are on the crystal's structure and ground state.", "Without spin–orbit coupling, a narrow gap in r²SCAN+rVV10 of a compound of Sb, Te, Hg or Tl can be too wide as well as too narrow.", "With spin–orbit coupling a gap in r²SCAN+rVV10 is usually too narrow, so it needn't be nearer the real one than the gap without."], "values": {"powder_d_pm_per_V": 85.5, "largest_d_with_pump_and_harmonic_polarised_alike_pm_per_V": 117, "light_polarised_for_that_d": "along [111]", "d_pm_per_V": {"d14": -101}, "refractive_index": 4.818, "miller_ratio_pm_per_V": 0.008}, "structure": {"cell": {"a": 7.646}, "sites": [["Sr", "4a", 0, 0, 0], ["Ca", "4b", 0.5, 0.5, 0.5], ["Au", "4c", 0.25, 0.25, 0.25], ["Sb", "4d", 0.75, 0.75, 0.75]], "relaxed_in": "r²SCAN+rVV10", "starting_structure": "a calculated one from the Alexandria database"}, "ground_state": {"method": "r²SCAN+rVV10", "program": "dft", "energy_above_hull_meV_per_atom": 47, "magnetic_order": "none"}, "notes_on_the_results": {"notes": ["Miller's ratio is the powder's d over the cube of the mean linear susceptibility. The run bounds its own numerical error at 0.09 pm/V in an entry of d."]}, "run_times": {"this_property": ["r²SCAN DFPT Raman tensors and χ⁽²⁾ with their ground state (4 atoms, 5×5×5 k-mesh, 8×8×8 k-mesh for the density and further k-points of its own for the field's response): 4.8 min on 16 vCPUs (AMD EPYC)."]}}